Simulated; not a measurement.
{"formula": "MnAu5", "space_group": "Cmmm", "property": "magnetic moments under pressure", "method": {"name": "r²SCAN, from cells of slightly less and more volume with the shape and atoms relaxed, at 0 K", "program": "dft", "known_error": "In our tests of r²SCAN on three strongly magnetic metals, the net moment's fall with pressure was within 12% of the measured one in two of them, but three times too small in YFe₂, and in 29 crystals whose d ln m/d ln V was 1 or more, another meta-GGA found no magnetic order in half, and typically differed by a factor of two in the rest."}, "notes": ["The values leave out spin–orbit coupling.", "The remaining notes are on the crystal's structure and ground state.", "r²SCAN can give a metal moments that are too large, or that the real one lacks, and can choose the wrong order."], "values": {"log_moment_slope_with_log_volume": 0.24, "hydrostatic_bulk_modulus_GPa": 142}, "structure": {"cell": {"a": 4.067, "b": 12.459, "c": 4.074}, "sites": [["Mn", "2a", 0, 0, 0], ["Au", "2c", 0.5, 0, 0.5], ["Au", "4i", 0, 0.3383, 0], ["Au", "4j", 0, 0.1638, 0.5]], "relaxed_in": "r²SCAN", "starting_structure": "a calculated one from the Alexandria database"}, "ground_state": {"method": "r²SCAN", "program": "dft", "energy_above_hull_meV_per_atom": 16, "magnetic_order": "antiferromagnetic"}, "notes_on_the_results": {"notes": ["With 2% less and more volume (steps of 0.02 in ln V), and the shape and atoms relaxed, in the same magnetic order, the pressure changes by +3.01 and −2.69 GPa, which is a bulk modulus of 142 GPa. Each 1% of volume changes a by 0.34%, b by 0.36% and c by 0.30%.", "The integral of the spin density's size, which is 0.81 μB per atom, changes by −0.48% when squeezed and by +0.46% when stretched, so d ln m/d ln V is 0.24."]}, "run_times": {"this_property": ["r²SCAN relaxation in a fixed cell, 8 runs (12 atoms, 432 k-points, spin-polarised): from 13 s (1 step) to 80 s (3 steps) on 16 vCPUs, summing to 4.7 min."]}}